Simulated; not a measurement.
{"formula": "NaCeMnS3", "space_group": "Pnma", "property": "magnetic ordering temperature, exchange couplings and magnons", "method": {"name": "r²SCAN linear response, with a classical Monte Carlo", "program": "The DFT code and UppASD 6.0.2", "known_error": "On insulators it came within a fifth of the measured ordering temperature for 10 of 16 in our first test, but within a quarter for only 3 of 11 in a second, where it gave 0.5 to 5 times the measured one."}, "notes": ["The spins are turned slightly, with all the electrons free to relax, and the energy is mapped on E = −Σ J e·e over pairs of unit vectors, so a positive J favours parallel spins.", "The response is on a k-mesh of 36 points, with 492 empty bands and a smearing of 0.05 eV.", "The Curie–Weiss temperature is much rougher than an ordering temperature, and can have the wrong sign where couplings compete.", "For Cr, Mn, Fe and Ni, r²SCAN's couplings are about 1.1 to 1.7 times too strong (judging by Alaei et al., arXiv:2504.15764). Classical spins order too low, which partly hides that in the temperature.", "The remaining notes are on the crystal's structure and ground state.", "r²SCAN leaves the 4f electron of trivalent Ce at the Fermi level, which can make an insulator a metal. A partly filled 4f shell has several states in r²SCAN, and a calculation can end in one that is up to 0.1 eV per atom above the lowest.", "r²SCAN can choose the wrong magnetic order, or give one to a crystal that really has none."], "caution": "Some of these results are doubtful; see the notes after them.", "structure": {"cell": {"a": 11.492, "b": 4.135, "c": 11.542}, "sites": [["Na", "4c", 0.1462, 0.25, 0.0115], ["Ce", "4c", 0.0182, 0.25, 0.6774], ["Mn", "4c", 0.2429, 0.25, 0.2882], ["S", "4c", 0.1073, 0.25, 0.4395], ["S", "4c", 0.2861, 0.25, 0.6884], ["S", "4c", 0.4385, 0.25, 0.3477]], "relaxed_in": "r²SCAN", "starting_structure": "a calculated one from the Open Quantum Materials Database"}, "values": {"neel_temperature_K": null}, "ground_state": {"method": "r²SCAN", "program": "dft", "energy_above_hull_meV_per_atom": 34, "magnetic_order": "antiferromagnetic"}, "notes_on_the_results": {"notes": ["Because of the f moments of Ce, none of the figures below is given as a value.", "In this calculation it is an insulator. Its spins are Ce 1.01 and Mn 4.73 μB, as the DFT code shares out the whole cell's spin among its atoms, which gives them much of what they induce around them. Spin–orbit coupling is left out, and the functional describes the f moments of Ce badly, so what follows may be far from the truth.", "The chief couplings in meV, each with the first atom's number of such neighbours and how their spins lie: Ce–Mn +0.5 to +3.0 (4 at 3.67 Å, half opposed), +0.9 (1 at 5.18 Å, parallel); Ce–Ce −0.38 (2 at 4.14 Å, opposed); Mn–Mn −42.1 (2 at 4.14 Å, opposed), −3.3 (2 at 5.81 Å, opposed), −1.1 (4 at 7.13 Å, parallel), −2.2 (2 at 7.70 Å, half opposed).", "All of one atom's couplings add up to: Ce +3.11, Mn +89.0 meV. In such a sum each counts as positive where it favours this order. The model fades them out between 7 and 14 Å, and each sum is of the faded ones, though the chief couplings are given whole. Pairs that the crystal's symmetry relates have different couplings in this order, which no Heisenberg model on a rigid lattice would give. The couplings are therefore averaged for all but the magnons, and then add up to: Ce +1.19, Mn +86.9 meV. In the model, parallel spins lie 44 meV per spin above this order, with the structure held.", "In the model this order is stable against every small turn, so no spiral, canting or other order lies lower.", "In a classical Monte Carlo (UppASD) it orders at 17 K, against 334 K in mean field. Many other orders have almost the same energy, and the order in which the simulated sample began may only be frozen in, so the Monte Carlo's figure is an upper bound. The Curie–Weiss temperature is −363 K for these classical spins.", "Magnons, by UppASD's linear spin-wave theory without anisotropy: their band is 39 meV wide, and long waves travel at 10 km/s in the fastest direction and 1.3 in the slowest.", "With the same couplings, quantum spins that all had one S would have mean-field and Curie–Weiss temperatures (S + 1)/S times as large as these classical ones. But the model's moments differ in size, and if the real spins do too, no such factor holds.", "The remaining notes are on the crystal's structure and ground state.", "Beside the open 4f shell of trivalent Ce, the gap in r²SCAN usually opens at the 4f levels, and one of this size was typically a third of HSE06's in our tests."]}, "run_times": {"this_property": ["r²SCAN single point (48 atoms, 16 k-points, spin-polarised, light settings): 68 s on 16 vCPUs (AMD EPYC).", "r²SCAN single point with exchange couplings (48 atoms, 36 k-points, spin-polarised): 69 min on 32 vCPUs (Intel Xeon).", "UppASD, classical Heisenberg Monte Carlo temperature scan with the model's ground state and spin waves (16 spins and 1,320 couplings per cell, supercells of some thousands of spins): 27 s on 16 vCPUs (AMD EPYC).", "Together these used 37 vCPU-hours."]}}